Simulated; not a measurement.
{"formula": "Ni3PtO6", "space_group": "P2_1/c", "property": "Bader charges", "method": {"name": "r²SCAN+U (U = 2.4 eV on Ni), with Bader's analysis of the density", "program": "our DFT code", "known_error": "In our tests on over 100 crystals, our DFT code's and VASP's mean charges of an element differed by 0.01 e in the median, and by about 0.3 e at most, in perchlorates, where our DFT code's match a calculation with all the electrons."}, "notes": ["A Bader charge is not an oxidation state: in a salt it's usually smaller, and in an alloy it also counts how the atoms share the space.", "Our own script averages the atoms' charges, and gives any maximum of the density on a bond between two like atoms of a non-metal or metalloid to those atoms.", "Electrons between the atoms, as in an electride, count as an atom's unless the density has a maximum there.", "The values leave out spin–orbit coupling.", "The remaining notes are on the crystal's structure and ground state.", "r²SCAN+U can choose the wrong magnetic order, or give one to a crystal that really has none."], "caution": "The crystal's structure or ground state is in some doubt; see the notes after the results.", "values": {"mean_charges_e": {"Ni": 1.4, "Pt": 1.77, "O": -0.99}, "mean_basin_volumes_Å3": {"Ni": 8.5, "Pt": 11.7, "O": 10.3}}, "structure": {"cell": {"a": 5.085, "b": 5.113, "c": 9.105, "beta": 123.36}, "sites": [["Ni", "2a", 0, 0, 0], ["Ni", "4e", 0.2009, 0.0566, 0.7032], ["Pt", "2d", 0.5, 0, 0.5], ["O", "4e", 0.1253, 0.1771, 0.4627], ["O", "4e", 0.1968, 0.6962, 0.39], ["O", "4e", 0.4151, 0.1029, 0.2687]], "relaxed_in": "r²SCAN+U (U = 2.4 eV on Ni)", "starting_structure": "a calculated one from the Alexandria database"}, "ground_state": {"method": "r²SCAN+U", "program": "our DFT code", "energy_above_hull_meV_per_atom": 102, "magnetic_order": "ferromagnetic"}, "notes_on_the_results": {"notes": ["The remaining notes are on the crystal's structure and ground state.", "Another structure of this formula, one from Alexandria in space group R3, lies 85 meV per atom below the crystal.", "The crystal comes out as a metal with its U, which suits insulators: a U favours moments, and an order of charges or orbitals that would open a gap can be missed."]}, "run_times": {"this_property": ["Our DFT code, r²SCAN+U single point with Bader charges (20 atoms, 480 k-points, spin-polarised): 3.0 min on 16 vCPUs (Intel Xeon)."]}}